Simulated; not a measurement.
{"formula": "Ti5Co4Au", "space_group": "P4/mmm", "property": "Mössbauer parameters", "of": {"nucleus": "197Au"}, "method": {"name": "r²SCAN", "program": "dft", "known_error": "Those of linear gold(I) were 11 to 38% too small, and those of square-planar gold(III) up to 1.9 mm/s off, most of all where the measured one is near zero. These runs use the DFT code's usual PAW data, as the ground state did."}, "notes": ["The hyperfine field rests on the calculated magnetic order, leaves out its orbital and dipolar parts, which can be as large, and isn't given as a value. It has hardly been tested at this nucleus, and may be several times off.", "Spin–orbit coupling is left out, which can move the gradients at and beside Au. In our tests it moved some heavy elements' by next to nothing, and Bi's in Bi₂Se₃ by over half.", "The gradients are those of the magnetic state, whose order, uneven filling of the orbitals or slight distortion can give a site a gradient or an asymmetry that the structure's symmetry forbids.", "The line was fitted to shifts from −1.47 to +2.45 mm/s, so one outside that range may be further off.", "The remaining notes are on the crystal's structure and ground state.", "r²SCAN puts the magnetic metals Cr, Fe and Co too low in energy beside many of their compounds, so one that has been made can seem unstable, most of all where that element is among its competing phases.", "r²SCAN can give a metal moments that are too large, or that the real one lacks, and can choose the wrong order."], "caution": "The crystal's structure or ground state is in some doubt; see the notes after the results.", "values": {"sites": {"Au": {"isomer_shift_mm_per_s": null, "quadrupole_splitting_mm_per_s": -1.4, "Vzz_1e21_V_per_m2": -13.2, "asymmetry": 0, "Vzz_axis": "along c", "contact_hyperfine_field_T": null}}}, "structure": {"cell": {"a": 2.972, "c": 15.915}, "sites": [["Ti", "1a", 0, 0, 0], ["Ti", "2g", 0, 0, 0.1887], ["Ti", "2g", 0, 0, 0.3782], ["Co", "2h", 0.5, 0.5, 0.0938], ["Co", "2h", 0.5, 0.5, 0.2804], ["Au", "1d", 0.5, 0.5, 0.5]], "relaxed_in": "r²SCAN", "starting_structure": "a guess, made by putting other elements into a known structure and scaling its cell"}, "ground_state": {"method": "r²SCAN", "program": "dft", "energy_above_hull_meV_per_atom": 34, "magnetic_order": "ferromagnetic", "kind_of_order_is_decided_in_this_method": false}, "notes_on_the_results": {"notes": ["The parameters are for atoms at rest. Velocities are for the γ ray of 77.3 keV. The splitting has the sign of eQVzz, for the ground level's tabulated quadrupole moment Q of +547 mb (Stone, IAEA, INDC(NDS)-0833, 2021).", "At Au the isomer shift comes out as +4.64 mm/s.", "At Au the calculation gives a contact hyperfine field of +14.6 T, counted as positive along the crystal's net spin moment.", "By Löwdin's projections in the DFT code, Au's d orbitals hold 9.60 electrons, and dxy + dx²−y² − (dxz + dyz)/2 − dz² is +0.01, with z along the axis of Vzz. These counts move charge from anions to cations, so they compare only between sites with like neighbours, and to about 0.03 electron. A positive imbalance makes Vzz more positive, but uneven p orbitals, which aren't counted, often outweigh it.", "The isomer shift is against a source in Pt, from the density at the nucleus by a straight line that is fitted to the measured shifts of 12 sites. It misses those by nearly a fifth of their range, so the shift isn't given as a value.", "The remaining notes are on the crystal's structure and ground state.", "The magnetic order is undecided, since the lowest states are too close to rank with confidence."]}, "run_times": {"this_property": ["r²SCAN single point with electric field gradients (10 atoms, 2,904 k-points, spin-polarised): 68 s on 16 vCPUs (Intel Xeon).", "r²SCAN single point with electric field gradients on a coarser k-mesh as a check (10 atoms, 1,350 k-points, spin-polarised): 5.7 min on 4 vCPUs (Intel Xeon).", "r²SCAN single point (10 atoms, 676 k-points, spin-polarised): 33 s on 16 vCPUs (AMD EPYC).", "Together these used 50 vCPU-minutes."]}}